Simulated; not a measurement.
{"formula": "Ta2PdSe6", "space_group": "C2/m", "property": "surface energy and work function", "of": {"face": "(2 0 -1)", "termination": "Se, with 2 Se at 0.54 Å beneath it as cut"}, "method": {"name": "r²SCAN+rVV10 on a slab", "program": "dft", "known_error": "In our r²SCAN tests, work functions were 0.2 eV too low on average and up to 0.7 (37 faces of 16 crystals), and five elements' mean surface energies within 21% of measurement; compounds' are untested."}, "notes": ["The surface stress is rough: in our test on one face of a metal, it went from 0.8 to 1.9 N/m with the mesh and the thickness.", "Layers, chains or molecules can stay where the learned potential left them, with forces under the limit, so the outer atoms' moves are unsure.", "The cut breaks no bond between nearest neighbours.", "The slab is bare and stoichiometric. A learned potential (PET-OMat) chose its cut and starting positions, from which r²SCAN+rVV10 relaxed it. A reconstruction may have been missed, and no other thickness was tried.", "The values leave out spin–orbit coupling."], "values": {"surface_energy_J_per_m2": 0.19, "cleavage_energy_meV_per_A2": 23.8, "work_function_eV": 5.25, "tensile_surface_stress_averaged_over_directions_N_per_m": 0.2, "outer_atoms_move_out_from_slab_middle_A": {"Se": 0.02}}, "structure": {"cell": {"a": 12.609, "b": 3.386, "c": 10.506, "beta": 116.42}, "sites": [["Pd", "2a", 0, 0, 0], ["Ta", "4i", 0.3194, 0, 0.709], ["Se", "4i", 0.0082, 0, 0.2386], ["Se", "4i", 0.217, 0, 0.1264], ["Se", "4i", 0.3401, 0, 0.4602]], "relaxed_in": "r²SCAN+rVV10", "starting_structure": "a calculated one from the Materials Project", "slab": {"atoms": 27, "thickness_A": 18.6, "surface_cell": {"a": 3.39, "b": 9.7, "gamma": 79.9}}}, "ground_state": {"method": "r²SCAN+rVV10", "program": "dft", "energy_above_hull_meV_per_atom": 0, "magnetic_order": "none"}, "run_times": {"this_property": ["The learned potential PET-OMat, first guess at the structure, which DFT may not use (9 atoms): 10 s on 4 vCPUs (AMD EPYC).", "The learned potential PET-OMat, screening and relaxations of candidate slabs, 2 runs (at most 112 atoms): 73 s (1 face) and 3.2 min (15 faces) on 16 vCPUs (AMD EPYC).", "r²SCAN+rVV10 relaxation in a fixed cell, 2 runs (cell with vacuum): 61 s (27 atoms, 44 k-points, 5 steps) and 89 s (36 atoms, 22 k-points, 7 steps) on 16 vCPUs (AMD EPYC).", "r²SCAN+rVV10 single point, 4 runs: from 43 s (9 atoms, 1,008 k-points) to 89 s (36 atoms, 48 k-points, cell with vacuum) on 16 vCPUs (AMD EPYC), summing to 4.3 min.", "Together these used 3.0 vCPU-hours.", "These runs were for 2 cuts of its faces together."]}}